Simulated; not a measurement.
{"material": "GaN with Li on 4.17% of the cation sites and Nb on 4.17% of the cation sites, stress-free", "series": ["GaN with 2 Li on cation sites and 2 X on cation sites, in a cell of 48 formula units, stress-free: the element X changes", "GaN with n Li on cation sites and n Nb on cation sites, in a cell of 48 formula units, stress-free: the number n changes"], "method": "Plane-wave PAW DFT in our DFT code, with static nuclei, in a neutral periodic cell of 48 formula units, Ga44Li2Nb2N48. Structures were searched with the learned potential PET-MAD, which also proposed the steps, and relaxed on r²SCAN+rVV10's forces at the k-point (¼, ¼, ¼). Values in r²SCAN, PBEsol and LDA are each relaxed again in that functional, on its own lattice, and HSE06's are single points on the r²SCAN+rVV10 structures. Energies, gaps and charges are taken on four k-points that include Γ, after a search for lower electronic states, which also tries spin in the main method, and in the others if the gap is narrow. A gap is between the last filled and the first empty level there, a defect's included. The smooth cutoff is centred at 570 eV, or 510 eV in HSE06. The cell's size and c/a are free, and it keeps its hexagonal shape. The cations are in one fixed quasi-random arrangement. Coordinations are Hoppe's effective ones, with their weighted bond lengths. The dopants' and vacancies' sites aren't searched again in the reversed state, so it can differ in energy. Uniform reversal is a climbing elastic band on which the columns of atoms along c are held in step. The atoms are otherwise free. A barrier is its top over the starting state. That top wasn't tested for a second unstable direction, so a lower way may lie beside it. The polarisation is half the charge that a reversal moves along c, by Berry phases. Those phases, and the images' and the reversed state's energies, are at (¼, ¼, ¼). The steepest slope is the field along c at which the band's own path would run downhill throughout. Nothing is relaxed in a field, so it only estimates the intrinsic coercive field. Real films switch by nuclei and moving walls, at lower fields. The free path holds no atoms, and its barrier depends on the cell's size. It was searched with PET-MAD, on which its way between the saddles rests. The other methods have only the saddle that is highest in the main one.", "known_errors": ["The checks against measurements give mean differences, for r²SCAN+rVV10 unless another method is named. Our marks were set beforehand. A value's is in brackets, and changes between compositions or stresses have to be within 50% of their size, with 80% going the right way.", "The polarisation, against the remanent one of AlScN, AlBN, AlYN, AlGdN, GaScN and ZnMgO films: 7% off on 15 values (mark 10%); the changes are 37% off; 6 of 6 go the right way. This met our marks.", "The steepest slope of a uniform reversal's energy against its polarisation, in stress-free cells, against alloy films' coercive fields: 4.0 times as large on 9 values (mark 50%). This missed our marks. In clamped AlScN it's 6 times. Films switch by nuclei and moving walls.", "That slope's relative changes, against those of coercive fields: the changes are 39% off; 12 of 14 go the right way. This met our marks.", "Barriers have no measured values. Other dopants weren't checked, nor the effects of vacancies.", "VASP's r²SCAN+rVV10 differs by 1% on 6 barriers (of 228 meV per formula unit on average).", "In undoped crystals, on 24 barriers (of 409 meV per formula unit on average), the differences from the RPA are 3% for r²SCAN+rVV10, 4% for r²SCAN, 8% for PBEsol, 4% for LDA and 2% for HSE06.", "The free path is searched twice, the second time harder, and the lower sound one is kept. ", "Our DFT code warns that the Berry phases' mesh is coarse, but 2×2×4 k-points changed 7 polarisations by 0.2% at most.", "Another quasi-random arrangement of the dopants changed 12 uniform barriers by 4% on average, and 19 meV per formula unit at most."], "starting_state": {"r²SCAN+rVV10": {"a_A": 3.193, "c_A": 5.178, "c_over_a": 1.622, "mean_u": 0.3777, "least_and_most_buckling_of_a_column_A": [0.58, 0.66], "volume_per_cation_site_A3": 22.86, "by_element": {"Ga": {"coordination": 3.9, "bond_A": 1.943, "bader_charge_e": 1.66}, "Li": {"coordination": 3.9, "bond_A": 2.036, "bader_charge_e": 0.88}, "Nb": {"coordination": 4.0, "bond_A": 1.948, "bader_charge_e": 2.38}, "N": {"coordination": 4.0, "bond_A": 1.948, "bader_charge_e": -1.66}}}, "gap_eV": {"r²SCAN+rVV10": 2.16, "HSE06": 3.04}}, "uniform_reversal": {"by the layered hexagonal structure": {"motion": "Each buckled layer flattens, and buckles the other way.", "barrier_meV_per_formula_unit": {"r²SCAN+rVV10": 383.1, "r²SCAN": 389.4, "PBEsol": 362.9, "LDA": 375.5, "HSE06": 384.3}, "polarisation_uC_per_cm2": {"r²SCAN+rVV10": 132.2, "r²SCAN": 131.6, "PBEsol": 131.9, "LDA": 134.5}, "steepest_slope_as_a_field_there_and_back_MV_per_cm": {"r²SCAN+rVV10": [33.1, 31.3], "r²SCAN": [32.6, 31.1], "PBEsol": [31.6, 29.7], "LDA": [33.0, 31.1]}, "reversed_state's_energy_meV_per_formula_unit": {"r²SCAN+rVV10": 2.7, "r²SCAN": 2.8, "PBEsol": 2.6, "LDA": 2.5}, "r²SCAN+rVV10": {"anions'_mean_travel_against_the_cations_A": 1.264, "effective_charge_of_an_anion_over_that_travel_e": -2.98, "images": {"charge_switched_uC_per_cm2": [0.0, 6.8, 18.0, 36.0, 62.0, 94.6, 130.6, 167.8, 201.4, 228.1, 246.3, 257.5, 264.4], "energy_meV_per_formula_unit": [0.0, 20.4, 73.3, 152.8, 253.7, 346.2, 383.5, 344.5, 249.6, 148.1, 71.0, 21.2, 2.7], "largest_force_left_eV_per_A": 0.08}}, "top": {"r²SCAN+rVV10": {"a_A": 3.311, "c_A": 4.706, "c_over_a": 1.421, "mean_u": 0.4985, "least_and_most_buckling_of_a_column_A": [0.0, 0.02], "volume_per_cation_site_A3": 22.34, "by_element": {"Ga": {"coordination": 3.6, "bond_A": 1.94, "bader_charge_e": 1.7}, "Li": {"coordination": 3.6, "bond_A": 2.025, "bader_charge_e": 0.88}, "Nb": {"coordination": 4.0, "bond_A": 1.97, "bader_charge_e": 2.41}, "N": {"coordination": 3.6, "bond_A": 1.945, "bader_charge_e": -1.7}}}, "gap_eV": {"r²SCAN+rVV10": 1.77, "HSE06": 2.59}}}}, "lowest_free_path_found": {"search": "PET-MAD relaxed 10 paths, towards 1 reversed state. The one that was kept, by its r²SCAN+rVV10 top, began as the route by the layered hexagonal structure, taken by single columns. It has 19 high summits in PET-MAD, of which r²SCAN+rVV10 refined 1.", "barrier_meV_per_formula_unit": {"r²SCAN+rVV10": 111.6, "r²SCAN": 106.0, "PBEsol": 104.6, "LDA": 111.7, "HSE06": 102.5}, "r²SCAN+rVV10": {"barrier_eV_per_cell": 5.36, "barrier_over_the_lowest_uniform_one": 0.29, "columns_at_the_top": {"under a fifth of the way": 9, "on their way": 1, "over four fifths of the way": 14}}, "top": {"r²SCAN+rVV10": {"a_A": 3.207, "c_A": 5.25, "c_over_a": 1.637, "mean_u": 0.5237, "least_and_most_buckling_of_a_column_A": [-0.7, 0.7], "volume_per_cation_site_A3": 23.38, "by_element": {"Ga": {"coordination": 3.9, "bond_A": 1.939, "bader_charge_e": 1.67}, "Li": {"coordination": 3.9, "bond_A": 2.027, "bader_charge_e": 0.88}, "Nb": {"coordination": 3.9, "bond_A": 1.945, "bader_charge_e": 2.38}, "N": {"coordination": 3.9, "bond_A": 1.944, "bader_charge_e": -1.66}}}, "gap_eV": {"r²SCAN+rVV10": 1.87, "HSE06": 2.74}}}, "changes": {"from": "GaN, stress-free", "the barrier to uniform reversal by the layered hexagonal structure, in meV per formula unit": {"r²SCAN+rVV10": -107.1, "r²SCAN": -106.0, "PBEsol": -105.2, "LDA": -111.5, "HSE06": -105.4, "methods_agree_on_the_sign": "yes"}, "the barrier on the lowest free path found, in meV per formula unit": {"r²SCAN+rVV10": -14.6, "r²SCAN": -14.0, "PBEsol": -13.9, "LDA": -14.9, "HSE06": -13.9, "methods_agree_on_the_sign": "yes"}, "the polarisation that reverses by the layered hexagonal structure, in μC/cm²": {"r²SCAN+rVV10": -2.0, "r²SCAN": -1.9, "PBEsol": -1.8, "LDA": -2.1, "methods_agree_on_the_sign": "yes"}}, "r²SCAN+rVV10_structure_at_the_top_by_the_layered_hexagonal_structure": {"cell_A": [[9.933, 0.0, 0.0], [0.0, 11.469, 0.0], [0.0, 0.0, 9.412]], "fractional_positions": {"Ga": "0.0042 0.9991 0.9726; 0.1710 0.2449 0.9710; 0.0007 0.1672 0.2184; 0.1681 0.4153 0.2064; 0.9987 0.0003 0.4670; 0.1649 0.2490 0.4687; 0.0003 0.1668 0.7211; 0.1640 0.4136 0.7328; 0.9976 0.5006 0.9730; 0.1642 0.7562 0.9706; 0.0038 0.6661 0.2203; 0.1714 0.9205 0.2410; 0.9951 0.4986 0.4657; 0.1639 0.7516 0.4680; 0.0035 0.6649 0.7188; 0.1693 0.9200 0.6982; 0.3331 0.0010 0.9712; 0.4962 0.2479 0.9456; 0.3368 0.1657 0.2421; 0.4972 0.4113 0.2040; 0.5021 0.2519 0.4927; 0.3327 0.1610 0.6987; 0.3363 0.4985 0.9550; 0.5010 0.7559 0.9560; 0.3303 0.6648 0.2056; 0.4944 0.9217 0.2412; 0.5035 0.7518 0.4831; 0.3296 0.6696 0.7324; 0.4967 0.9230 0.6993; 0.6630 0.9988 0.9733; 0.8321 0.2476 0.9716; 0.6619 0.1678 0.2180; 0.8317 0.4136 0.2167; 0.6689 0.0003 0.4668; 0.8321 0.2481 0.4676; 0.6671 0.1638 0.7211; 0.8380 0.4141 0.7226; 0.6642 0.4976 0.9389; 0.8354 0.7524 0.9586; 0.8345 0.9205 0.2185; 0.6677 0.4973 0.5001; 0.8355 0.7518 0.4813; 0.6696 0.6694 0.7204; 0.8351 0.9212 0.7212", "Li": "0.3331 0.0019 0.4688; 0.4993 0.4137 0.7392", "Nb": "0.3345 0.4999 0.4852; 0.6656 0.6643 0.2192", "N": "0.0016 0.0008 0.2200; 0.1671 0.2509 0.2226; 0.9981 0.1669 0.4677; 0.1633 0.4185 0.4684; 0.0007 0.0009 0.7184; 0.1661 0.2499 0.7157; 0.0009 0.1668 0.9705; 0.1677 0.4170 0.9685; 0.9999 0.4989 0.2169; 0.1683 0.7502 0.2239; 0.9978 0.6643 0.4673; 0.1611 0.9149 0.4682; 0.0009 0.4993 0.7206; 0.1659 0.7514 0.7135; 0.0003 0.6674 0.9704; 0.1661 0.9166 0.9700; 0.3329 0.0020 0.2058; 0.4996 0.2499 0.2214; 0.3336 0.1749 0.4709; 0.5028 0.4200 0.4629; 0.3323 0.9979 0.7338; 0.5005 0.2437 0.7162; 0.3340 0.1677 0.9689; 0.5000 0.4171 0.9755; 0.3326 0.5001 0.2281; 0.4972 0.7490 0.2212; 0.3358 0.6683 0.4683; 0.5060 0.9138 0.4678; 0.3261 0.5038 0.7091; 0.5010 0.7496 0.7162; 0.3336 0.6670 0.9670; 0.5005 0.9157 0.9717; 0.6656 0.9999 0.2206; 0.8320 0.2484 0.2155; 0.6675 0.1665 0.4703; 0.8307 0.4152 0.4644; 0.6680 0.9973 0.7181; 0.8338 0.2498 0.7224; 0.6651 0.1658 0.9675; 0.8306 0.4171 0.9735; 0.6645 0.4991 0.2197; 0.8349 0.7494 0.2182; 0.6695 0.6642 0.4603; 0.8338 0.9152 0.4642; 0.6755 0.5051 0.7199; 0.8358 0.7520 0.7201; 0.6664 0.6663 0.9778; 0.8336 0.9171 0.9741"}}, "run_times": ["one route's r²SCAN+rVV10 relaxations and elastic bands in our DFT code, with starts and steps from PET-MAD (96 atoms): 629 s on 8 vCPUs (AMD EPYC 9755).", "a search for paths with PET-MAD, and its r²SCAN+rVV10 saddles in our DFT code, 2 runs (96 atoms): 2,681 to 4,910 s each on 16 vCPUs (AMD EPYC 9755, Intel Xeon 6975P-C).", "r²SCAN+rVV10 single points in our DFT code, with a search for lower electronic states and Bader charges (96 atoms): 1,011 s on 8 vCPUs (AMD EPYC 9755).", "the phases, bands and saddle relaxed again in r²SCAN, in our DFT code, with steps from PET-MAD (96 atoms): 584 s on 8 vCPUs (AMD EPYC 9755).", "r²SCAN single points in our DFT code, with a search for lower electronic states (96 atoms): 444 s on 8 vCPUs (AMD EPYC 9755).", "the phases, bands and saddle relaxed again in PBEsol, in our DFT code, with steps from PET-MAD (96 atoms): 391 s on 8 vCPUs (AMD EPYC 9755).", "PBEsol single points in our DFT code, with a search for lower electronic states (96 atoms): 231 s on 8 vCPUs (Intel Xeon 6975P-C).", "the phases, bands and saddle relaxed again in LDA, in our DFT code, with steps from PET-MAD (96 atoms): 389 s on 8 vCPUs (AMD EPYC 9755).", "LDA single points in our DFT code, with a search for lower electronic states (96 atoms): 193 s on 8 vCPUs (AMD EPYC 9755).", "HSE06 single points in our DFT code, with a search for lower electronic states (96 atoms): 77 s on one H100.", "r²SCAN+rVV10 single points in our DFT code, with a search for lower electronic states and Berry phases (96 atoms): 574 s on 8 vCPUs (AMD EPYC 9755).", "r²SCAN single points in our DFT code, with a search for lower electronic states and Berry phases (96 atoms): 690 s on 8 vCPUs (AMD EPYC 9755).", "PBEsol single points in our DFT code, with a search for lower electronic states and Berry phases (96 atoms): 172 s on 8 vCPUs (AMD EPYC 9755).", "LDA single points in our DFT code, with a search for lower electronic states and Berry phases (96 atoms): 161 s on 8 vCPUs (AMD EPYC 9755)."]}